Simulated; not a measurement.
{"formula": "LiTl3Mn2Cl8", "space_group": "P-3m1", "property": "effective masses", "method": {"name": "r²SCAN+U+rVV10 without spin–orbit coupling or phonons, as the bare bands' conductivity masses, averaged over each edge's carriers at 300 K", "program": "The DFT code and BoltzTraP2 26.3.1"}, "notes": ["A carrier's mass is the harmonic mean over directions.", "The distance to the next band is the least at one k-point, among the states within 0.1 eV of the edge.", "The masses are averaged over magnetic domains.", "Spin–orbit coupling on its heavy atoms can change the masses markedly.", "The moments are held in their order, which a real crystal may have lost at 300 K. Another order, even of nearly the same energy, can halve or double a heavy mass.", "These masses can depend strongly on the U, and with the same U two codes differed by a quarter in one of our tests. Real carriers in such a crystal may hop as small polarons, which are left out.", "The remaining notes are on the crystal's structure and ground state.", "In our tests on five chlorides and bromides, the gap in r²SCAN with a U was up to 1.5 eV too narrow.", "With spin–orbit coupling a gap in r²SCAN+U+rVV10 is usually too narrow, so it needn't be nearer the real one than the gap without.", "r²SCAN+U+rVV10 can choose the wrong magnetic order, or give one to a crystal that really has none."], "caution": "Some of these results are doubtful; see the notes after them.", "values": {"electron_mass_mₑ": 1.2, "electron_masses_by_direction_mₑ": {"in the ab plane": 1.5, "along c": 0.82}, "electron_density_of_states_mass_mₑ": 3.0, "effective_density_of_conduction_states_at_300_K_per_cm3": 1.3e+20, "distance_to_the_next_conduction_band_of_its_spin_eV": 0.03, "hole_mass_mₑ": 3.1, "hole_masses_by_direction_mₑ": {"in the ab plane": 2.4, "along c": 7.7}, "hole_density_of_states_mass_mₑ": 5.8, "effective_density_of_valence_states_at_300_K_per_cm3": 3.5e+20, "distance_to_the_next_valence_band_of_its_spin_eV": 0.0}, "structure": {"cell": {"a": 7.008, "c": 8.929}, "sites": [["Li", "1a", 0, 0, 0], ["Tl", "1b", 0, 0, 0.5], ["Tl", "2d", "1/3", "2/3", 0.11], ["Mn", "2d", "1/3", "2/3", 0.7002], ["Cl", "2d", "1/3", "2/3", 0.4422], ["Cl", "6i", 0.1594, 0.8406, 0.8178]], "relaxed_in": "r²SCAN+U+rVV10 (U = 1.7 eV on Mn)", "starting_structure": "a calculated one from the Alexandria database"}, "ground_state": {"method": "r²SCAN+U+rVV10", "program": "dft", "energy_above_hull_meV_per_atom": 79, "magnetic_order": "antiferromagnetic"}, "notes_on_the_results": {"notes": ["The magnetic cell is twice as large as the crystal's primitive cell. That folds the bands, so the next band can be the same one, brought from another wavevector."], "on_the_method": {"known_error": "We have no test on magnets or on bands as narrow as its holes', whose masses depend strongly on the functional and the U, and whose real carriers often hop as small polarons."}}, "run_times": {"this_property": ["r²SCAN+U+rVV10 single point with band energies, 9 runs (28 atoms, 72 k-points, spin-polarised): from 18 s (bands at 26 k-points) to 5.6 min (bands at 160 k-points) on 16 vCPUs, summing to 25 min.", "BoltzTraP2, band interpolation and Boltzmann transport (28 atoms, 24 bands, 479 irreducible k-points): 22 s on 4 vCPUs (AMD EPYC).", "Together these used 6.8 vCPU-hours."]}}